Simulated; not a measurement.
{"step": "SiH3N(CH3)2* → N(CH3)2* + SiH3*", "covered_by": "CH3*, 12 in the cell, or 7.8 a nm²", "face": "NbSi₂(10-12)", "about": "Part of a network of reactions for the thermal atomic layer deposition of NbSi2 on itself. The slab was cut from the crystal at rev-vdW-DF2's lattice (a = 4.810, c = 6.607 Å), and is 7.6 Å thick, with its lowest 52% of atoms held and Si outermost. In rev-vdW-DF2 it had the lowest surface energy, by only 1 to 3%, of 24 endings of 6 low-index faces that aren't polar, each in its smallest cell, at chemical potentials midway between those of the film's equilibria with its two neighbouring solids. In rev-vdW-DF2's tests of this slab with Cl, CO and an adatom, a finer k-mesh than the energies' moved an energy of adsorption by up to 0.006 eV (0.5%), a wider cell (where the site was the same) by 0.01 eV (1.0%), and more held layers by 0.03 eV (2.5%), where the percentages are of those energies' mean size.", "method": "Plane-wave PAW DFT in our DFT code. rev-vdW-DF2 made the structures and vibrations, from starts that learned potentials proposed, and r²SCAN+rVV10, optB88-vdW and RPBE are single points on those structures. optB88-vdW is close kin to rev-vdW-DF2, so their agreement shows little. RPBE has no dispersion, so it binds large fragments too weakly, to the slab and to each other. A star marks what is adsorbed. Energies are electronic, with no zero-point energy unless they say so. PET-MAD ran with D3 dispersion. The slab is Nb27Si60, with its lowest 45 atoms held, in a cell of 1.53 nm² by 27.5 Å, with a dipole correction. Its k-mesh is 2×2 shifted for structures and 3×3 shifted for energies, which are extrapolated from a Gaussian smearing of 0.2 eV. Each energy had a search for lower electronic states. rev-vdW-DF2's also tested for a magnet, and the other methods have spin only where it found one. In a bond or a structure the slab's atoms are marked (s) and the layer's (l), and z is from the slab's highest atom under the layer alone. Atoms count as bonded within 1.22 times the sum of their covalent radii plus 0.1 Å, and hollows of different stacking aren't told apart. Wavenumbers are with the slab held still, so by the reduced mass the stretch of a bond to one of its atoms is too low, by up to about half where that atom is much the lighter. The layer is held still too, so the stretch of a heavy atom's bond to one of its light atoms can be several times too low. The layer's copies are spectators, and whatever the equation names is added to them. Every structure has that same count, which stay whole on the slab but are arranged anew, and its energy is taken against the layer alone, as its own search arranged it, which needn't be the lowest way. What is added can squeeze the spectators into the rest of a small cell, which can cost more than on a wide face at this coverage. Only a metal atom that is added, bare or in a complex, may bond to spectators, and not if one of its ligands is their like. Any other bond to one counts as another species, and so as another step. Whether such a layer would form, or last at a process's temperature, isn't tested here. Each reactant and product is at its lowest found, in a cell of its own with the whole layer. But SiH3N(CH3)2* was sought by landing the free molecule, so a lower form may lie behind a barrier. A path may pass through such a form, and the values still count from the given one.", "the_layer_alone_in_rev-vdW-DF2": {"copies_by_their_bonds": {"C to 1 Si": 6, "C to 1 Nb and 1 Si; H to 1 Nb": 5, "C to 1 Nb": 1}, "it_rebuilds_the_face": "It moves atoms of the slab by up to about 1.5 Å."}, "search": "The learned potential PET-MAD began 18 scans and 40 guesses with the bonds half made, tried tops in 64 further arrangements of the spectators, and refined the lowest. DFT tried 2 of its lowest paths, and a lower one may exist. Moves between sites, of the spectators too, are taken to be faster than the step.", "known_errors": ["Against 15 barriers of small molecules on Ru, Rh, Ir and NiAl, derived from measurements (three are those of functionals that match molecular beams, one of them RPBE), the mean absolute error was 0.41 eV (46% of the mean size) in rev-vdW-DF2, 0.50 (55%) in r²SCAN+rVV10, 0.35 (39%) in optB88-vdW and 0.16 (18%) in RPBE. On average rev-vdW-DF2 put the 7 from the gas 0.56 eV (77%) too low, the 5 splittings on the surface 0.29 eV (31%) too low and the 3 recombinations 0.28 eV (22%) too high. In rev-vdW-DF2, 29 differences between them of over 0.2 eV (0.87 on average) were 58% off, and 86% had the right sign. So rev-vdW-DF2 missed our pass mark (0.2 eV and 25%, with differences under 50% off and 85% right in sign). RPBE met it. Trends between faces are barely tested. No measured case had a halogen, a precursor or a large ligand, or was on Mo or a silicide.", "That check is of clean faces. Among spectators only two values were checked, water's binding among O on Ru and CO's barrier to burning among O on Rh (with 0.44 of a layer, against the measured 0.5), and the mean absolute error was 0.18 eV (20% of the mean size) in rev-vdW-DF2, 0.33 (37%) in r²SCAN+rVV10, 0.18 (21%) in optB88-vdW and 0.27 (30%) in RPBE. These are too few for a pass.", "A lower arrangement may exist. A fragment that is no step's reactant has seldom had such a start.", "Of 161 random states and tops on covered faces, a search twice as long from another seed found one lower by over 0.1 eV for 29 (18%), by 1.12 eV at most, and only a higher one for 25. It found one for 1 of the 2 that had none.", "In 14 random cases with no spin in the narrower cells, VASP's r²SCAN+rVV10 gave the saddles' heights over their two ends within 0.008 eV of this program's on average (1.0% of their mean size), and 0.04 eV at worst."], "outcome": "The top is a saddle that was converged on DFT's forces, with a negative curvature along its mode. DFT relaxations from its two sides gave the structures before and after it. Those could stop at 0.05 eV/Å, so either may be a shelf and no true minimum.", "top_above_the_reactants_eV": {"covered": {"rev-vdW-DF2": 1.43, "r²SCAN+rVV10": 1.51, "optB88-vdW": 1.63, "RPBE": 2.75, "range": "1.32 eV, 72% of their mean size (0.20 eV without RPBE)"}, "clean": {"rev-vdW-DF2": 0.31, "r²SCAN+rVV10": 0.38, "optB88-vdW": 0.31, "RPBE": 0.35}}, "top_above_the_free_molecule_eV": {"covered": {"rev-vdW-DF2": 1.08, "r²SCAN+rVV10": 1.14, "optB88-vdW": 1.14, "RPBE": 2.84, "range": "1.76 eV, 114% of their mean size (0.06 eV without RPBE)", "signs": "agree"}, "clean": {"rev-vdW-DF2": -1.4, "r²SCAN+rVV10": -1.45, "optB88-vdW": -1.21, "RPBE": -0.21}}, "rise_of_the_top_from_the_clean_face_eV": {"rev-vdW-DF2": 2.47, "r²SCAN+rVV10": 2.59, "optB88-vdW": 2.35, "RPBE": 3.05, "range": "0.70 eV, 27% of their mean size (0.24 eV without RPBE)", "signs": "agree"}, "entrance": {"about": "A rough estimate of what it costs to get through the layer. PET-MAD pressed the molecule through the layer onto the slab and lifted it off in several ways, and DFT relaxed only the highest point of the lowest one or two, with the height of its centre held and springs that keep its bonds from stretching far, which can raise it. A point whose layer then moved by over 0.8 Å is passed over, so the easiest way in may be lower. It lay 2.3 Å from the slab. That is no saddle, it includes any rearranging of the layer, and the factor has no entropy. In rev-vdW-DF2 it takes 1.3 eV/Å to hold it there, so it's on a steep slope, and the top lies elsewhere. The layer moved by up to 0.3 Å in that relaxation, so a point further in may lie higher.", "above_the_free_molecule_eV": {"rev-vdW-DF2": 0.47, "r²SCAN+rVV10": 0.38, "optB88-vdW": 0.34, "RPBE": 1.47, "range": "1.13 eV, 170% of their mean size (0.13 eV without RPBE)", "signs": "agree"}, "°C": [200, 300, 400], "log10_Boltzmann_factor": {"rev-vdW-DF2": [-5.0, -4.1, -3.5], "r²SCAN+rVV10": [-4.1, -3.4, -2.9], "optB88-vdW": [-3.6, -3.0, -2.6], "RPBE": [-15.7, -12.9, -11.0], "range": [12.1, 9.9, 8.4], "range_without_RPBE": [1.4, 1.1, 0.9]}}, "rates": {"about": "By transition-state theory, at kT/h over the highest in free energy of the top and the two sides, with no tunnelling, diffusion or count of equivalent paths. Where two fragments meet, a constant is per site, and is to be multiplied by both coverages. The adsorbate's atoms vibrate harmonically on a rigid slab, with imaginary modes and those under 50 cm⁻¹ raised to that, which understates the entropy of what is loosely bound. They leave out the layer's own vibrations and the entropy of its arrangements. The products apart have no energy here, so no rise to them is counted.", "°C": [200, 300, 400], "forward": {"rev-vdW-DF2_zero_point_change_to_the_top_eV": 0.0, "rev-vdW-DF2_prefactor_over_the_top_at_300_°C_per_s": "3.9e+09", "log10_rate_constant_per_s": {"rev-vdW-DF2": [-5.6, -3.0, -1.2], "r²SCAN+rVV10": [-6.4, -3.7, -1.8], "optB88-vdW": [-7.7, -4.8, -2.7], "RPBE": [-19.6, -14.6, -11.1], "range": [14.0, 11.6, 9.9], "range_without_RPBE": [2.1, 1.8, 1.5]}}, "from_the_gas": {"about": "Of an ideal gas that is trapped at every collision, and then either leaves or takes this step, on 15 sites a nm². It assumes a free way to where the path begins, which may be a ready hole in the layer, so the real chance may be orders of magnitude lower, as by the entrance's factor.", "collisions_per_site_and_s_at_10_Pa": [9300.0, 8500.0, 7800.0], "log10_chance_per_collision_if_the_way_in_is_free": {"rev-vdW-DF2": [-18.8, -16.7, -15.1], "r²SCAN+rVV10": [-19.4, -17.2, -15.6], "optB88-vdW": [-19.4, -17.2, -15.6], "RPBE": [-37.6, -32.2, -28.4], "range": [18.8, 15.5, 13.3], "range_without_RPBE": [0.6, 0.5, 0.5]}}}, "in_rev-vdW-DF2": {"apart": {"SiH3N(CH3)2*": "it lies clear of the slab", "SiH3*": "Si to 2 Nb and 1 Si; H to 1 Nb"}, "along_the_path": {"before": {"eV_against_the_top_on_the_structures_mesh": -0.01, "parting_N5–Si10_Å": 2.1, "bonded": "N to 1 Si; Si to 2 Nb and 2 Si; H to 1 Nb (×2)"}, "top": {"eV_against_the_top_on_the_structures_mesh": 0.0, "parting_N5–Si10_Å": 2.32, "bonded": "N to 1 Si; Si to 2 Nb and 2 Si; H to 1 Nb (×2)"}, "after": {"eV_against_the_top_on_the_structures_mesh": -0.03, "parting_N5–Si10_Å": 2.71, "bonded": "N to 1 Si; Si to 2 Nb and 3 Si; H to 1 Nb (×2)"}}, "at_the_top": {"bonds_to_the_slab_Å": {"N5–Si(s)": [1.83], "Si10–Si(s)": [2.47, 2.49], "Si10–Nb(s)": [2.64, 2.68], "H11–Nb(s)": [1.89], "H12–Nb(s)": [1.82]}, "own_bonds_Å": {"C1–N5": 1.46, "N5–C6": 1.45, "N5–Si10": 2.32, "Si10–H11": 1.75, "Si10–H12": 1.69, "Si10–H13": 1.51}, "bader_charge_e": -1.06, "bader_charges_e": {"C1": 0.32, "N5": -1.41, "C6": 0.33, "Si10": 1.32}, "work_function_eV": {"the_layer_alone": 3.68, "with_it": 3.6}, "wavenumbers_cm-1": "42 102 178 203 227 242 279 283 298 314 359 503 606 644 663 890 931 1019 1045 1066 1112 1159 1229 1325 1378 1397 1408 1422 1435 1453 1501 1636 2030 2867 2872 2933 2950 2976 3024", "to_the_nearest_spectators_Å": ["H4–H(l) 1.94", "H12–H(l) 2.00", "H2–H(l) 2.04"], "structure_Å": "C1 0.00 0.00 1.57; H2 0.35 0.83 0.94; H3 0.79 -0.23 2.31; H4 -0.90 0.31 2.12; N5 -0.26 -1.17 0.74; C6 -0.97 -2.20 1.48; H7 -1.08 -3.10 0.85; H8 -0.41 -2.46 2.40; H9 -1.98 -1.85 1.77; Si10 1.85 -1.90 0.13; H11 2.34 -0.22 0.04; H12 3.44 -2.45 0.25; H13 1.99 -1.85 1.64; Si(s) -0.15 -1.06 -1.09; Nb(s) 2.35 -0.22 -1.85; Nb(s) 3.70 -3.01 -1.47; Si(s) 1.37 -4.25 -0.45; H(l) -2.55 1.00 1.36; H(l) 5.30 -3.18 0.12; H(l) -0.30 2.60 1.68"}}, "notes": ["SiH3N(CH3)2* is bound differently on the clean face (N to 1 Si; Si to 2 Nb and 1 Si; H to 1 Nb (×2)), so the two faces' values are of unlike states."], "doubts": ["Some of these results are doubtful; see the notes after them."], "notes_on_the_results": {"doubts": ["SiH3N(CH3)2*, with the layer, moves an atom of the slab by about 1.44 Å, so it doesn't simply lie on the face as that was cut.", "In rev-vdW-DF2 2 of 3 starts of SiH3N(CH3)2* on the clean face didn't stay as they were. The lowest of those became SiH2N(CH3)2* + H*, 0.33 eV below the given state, which may be short-lived.", "On PET-MAD 14 of 112 starts of SiH3N(CH3)2* on the clean face broke up, so it may split as it lands. Its state is only the lowest that stayed whole.", "SiH3*, with the layer, moves an atom of the slab by about 1.54 Å, so it doesn't simply lie on the face as that was cut.", "On a rigid slab the saddle has no imaginary mode, so its lowest one is left out of the rates.", "The top, with the layer, moves an atom of the slab by about 1.68 Å, so it doesn't simply lie on the face as that was cut."]}, "run_times": ["a search for a fragment's layers with the learned potential PET-MAD (167 atoms): 6,294 s on 16 vCPUs (AMD EPYC).", "anneals by molecular dynamics, and relaxations with a learned potential, and not DFT (135 atoms): 96 s on one shared H100.", "relaxations with a learned potential, and not DFT (135 atoms): 2 s on one shared H100.", "rev-vdW-DF2 relaxation of a slab in our DFT code, 5 runs (135 atoms): 117 to 368 s each on 16 vCPUs (AMD EPYC).", "rev-vdW-DF2 single point on a slab in our DFT code, with a search for lower electronic states, 4 runs (135 to 148 atoms): 36 to 486 s each on 16 vCPUs (AMD EPYC, Intel Xeon).", "a search for a fragment's poses with the learned potential PET-MAD (100 atoms): 944 s on 16 vCPUs (AMD EPYC).", "a search for a step's saddles with the learned potential PET-MAD, 2 runs (100 to 148 atoms): 413 to 2,896 s each on 16 vCPUs (AMD EPYC, Intel Xeon).", "a search for a fragment's poses among spectators with the learned potential PET-MAD (148 atoms): 3,171 s on 16 vCPUs (Intel Xeon).", "rev-vdW-DF2 search for a saddle and its ends in our DFT code, with the learned potential PET-MAD choosing the steps (148 atoms): 580 s on 16 vCPUs (AMD EPYC).", "r²SCAN+rVV10 single point on a slab in our DFT code, with a search for lower electronic states, 2 runs (135 to 148 atoms): 201 to 455 s each on 16 vCPUs (AMD EPYC, Intel Xeon).", "optB88-vdW single point on a slab in our DFT code, with a search for lower electronic states, 2 runs (135 to 148 atoms): 77 to 118 s each on 16 vCPUs (AMD EPYC, Intel Xeon).", "RPBE single point on a slab in our DFT code, with a search for lower electronic states, 2 runs (135 to 148 atoms): 43 to 47 s each on 16 vCPUs (AMD EPYC).", "rev-vdW-DF2 force constants of an adsorbate by finite differences in our DFT code, 3 runs (148 atoms): 370 to 836 s each on 16 vCPUs (AMD EPYC, Intel Xeon)."]}